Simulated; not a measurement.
{"formula": "In3SbS6", "space_group": "P2_1/m", "property": "large polarons", "method": {"name": "r²SCAN+rVV10, by Fröhlich's model and Feynman's solution of it, from the band masses, the Born charges and the vibrations at Γ, with the response to a field in r²SCAN", "program": "dft", "known_error": "In our tests on six simple semiconductors and halides, the electrons' coupling lay within 20% of the value that follows from measurements in five (listed by Devreese, arXiv:cond-mat/0004497) and was half of it in CuCl (whose measured phonon we took from memory), and holes, edges of d or f bands and compounds of Pb, Bi or Po weren't tested."}, "notes": ["The values leave out spin–orbit coupling.", "The remaining notes are on the crystal's structure and ground state.", "The gap in r²SCAN+rVV10 is typically 20 to 30% too narrow, by our tests."], "caution": "Some of these results are doubtful; see the notes after them.", "structure": {"cell": {"a": 12.274, "b": 3.861, "c": 10.661, "beta": 114.55}, "sites": [["In", "2e", 0.0306, 0.25, 0.152], ["In", "2e", 0.3671, 0.25, 0.8963], ["In", "2e", 0.788, 0.25, 0.5088], ["Sb", "2e", 0.4086, 0.25, 0.3196], ["S", "2e", 0.0656, 0.25, 0.4003], ["S", "2e", 0.1086, 0.25, 0.9591], ["S", "2e", 0.4107, 0.25, 0.557], ["S", "2e", 0.5815, 0.25, 0.9187], ["S", "2e", 0.7469, 0.25, 0.2608], ["S", "2e", 0.7554, 0.25, 0.7298]], "relaxed_in": "r²SCAN+rVV10", "starting_structure": "a calculated one from the Alexandria database"}, "values": {"electron_frohlich_coupling": null, "electron_polaron_binding_meV": null, "electron_polaron_mass_m_e": null, "hole_frohlich_coupling": null, "hole_polaron_binding_meV": null, "hole_polaron_mass_m_e": null, "mean_longitudinal_polar_phonon_meV": null}, "ground_state": {"method": "r²SCAN+rVV10", "program": "dft", "energy_above_hull_meV_per_atom": 32, "magnetic_order": "none"}, "notes_on_the_results": {"notes": ["A vibration at Γ is imaginary, at 21i cm⁻¹, so the crystal would distort. That vibration's kinetic energy is 84% Sb and 13% In. The model can't be solved with that vibration. ε∞, which doesn't depend on the vibrations, is 8.41.", "The remaining notes are on the crystal's structure and ground state.", "The crystal's relaxation moved far from the starting structure.", "The crystal's strongest bonds, judged by their lengths, formed layers before its relaxation, and now form a three-dimensional network."]}, "run_times": {"this_property": ["r²SCAN+rVV10 finite-difference Γ-point phonons with their ground state (20 atoms, 40 k-points): 6.5 min on 16 vCPUs (Intel Xeon).", "r²SCAN DFPT permittivity and Born charges with their ground state (20 atoms, 40 k-points, further k-points of its own for the field's response): 2.0 min on 16 vCPUs (Intel Xeon).", "r²SCAN+rVV10 single point with band energies, 5 runs (20 atoms, 18 k-points): from 10 s (bands at 27 k-points) to 62 s (bands at 196 k-points) on 16 vCPUs (Intel Xeon), summing to 2.2 min.", "Together these used 2.8 vCPU-hours."]}}